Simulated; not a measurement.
{"formula": "AgS4", "space_group": "C2/m", "property": "one free layer's structure and bands, and the energy to peel it off the crystal", "method": {"name": "r²SCAN+rVV10", "program": "dft", "known_error": "In our tests its exfoliation energies lay within the wide scatter of measurements for three crystals and 35% under the one measurement for a fourth, and of gapless layers only graphene has been compared, whose work function it put 0.3 eV too low."}, "notes": ["The layer's values leave out spin–orbit coupling.", "The shortest contact between the crystal's layers is S–S.", "The layer was relaxed with about 14 Å of vacuum between its images, keeping its symmetry, and wasn't tested for distortions or unstable vibrations. Its cell is converged to about 0.3% by its stress, with any steps made between relaxations in fixed cells.", "The space group and the ground state are the bulk crystal's, as are the sizes of the errors in the later notes, though their warnings about the method hold for the layer too."], "values": {"exfoliation_energy_meV_per_Å2": 18.4, "exfoliation_energy_meV_per_atom": 114, "layer_band_gap_eV": 0.0, "layer_states_at_fermi_level_per_eV_per_atom": 0.18, "layer_work_function_eV": 4.93, "layer_magnetic_order": "none", "layer_thickness_between_outermost_nuclei_Å": 1.6, "layer_strain_when_freed_percent": {"least": -0.1, "greatest": 0.4}, "layer_spacing_in_the_crystal_Å": 3.8, "shortest_contact_between_layers_Å": 3.2}, "structure": {"free_layer": {"layer_group_in_its_standard_setting": "p2/m11", "cell": {"a": 3.902, "b": 7.964, "gamma": 90.0}, "columns": ["element", "x", "y", "height_Å"], "atoms": [["Ag", 0.0, 0.0, 0.0], ["S", 0.5, 0.5878, -0.802], ["S", 0.5, 0.1919, -0.155], ["S", 0.5, 0.8081, 0.155], ["S", 0.5, 0.4122, 0.802]], "relaxed_in": "r²SCAN+rVV10"}, "bulk_crystal": {"cell": {"a": 9.271, "b": 3.885, "c": 7.974, "beta": 125.04}, "sites": [["Ag", "2a", 0, 0, 0], ["S", "4i", 0.3974, 0, 0.522], ["S", "4i", 0.4642, 0, 0.1717]], "relaxed_in": "r²SCAN+rVV10", "starting_structure": "a calculated one from the Alexandria database"}}, "ground_state": {"method": "r²SCAN+rVV10", "program": "dft", "energy_above_hull_meV_per_atom": 110, "magnetic_order": "none"}, "run_times": {"this_property": ["r²SCAN+rVV10 single point, 12 runs (5 atoms): from 7 s (98 k-points, spin-polarised, cell with vacuum) to 25 s (1,764 k-points) on 16 vCPUs, summing to 2.5 min.", "r²SCAN+rVV10 single point, 2 runs (5 atoms, 98 k-points, cell with vacuum): 26 to 35 s each on 4 vCPUs (Intel Xeon).", "r²SCAN+rVV10 relaxation in a fixed cell, 4 runs (5 atoms, 98 k-points, cell with vacuum): from 6 s to 9 s (both of those: 5 steps) on 16 vCPUs (AMD EPYC), summing to 29 s.", "r²SCAN+rVV10 single point with band energies (5 atoms, 98 k-points, bands at 148 k-points, cell with vacuum): 14 s on 16 vCPUs (Intel Xeon).", "Together these used 56 vCPU-minutes."]}}